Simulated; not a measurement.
{"formula": "ScHf3Zr3N8", "space_group": "R-3m", "property": "plasma frequency and Fermi velocity", "method": {"name": "r²SCAN", "program": "The DFT code and BoltzTraP2 26.3.1", "known_error": "In our tests on 28 metals, its plasma frequencies missed the measured ones by 13% in the median and were mostly too high, most of all in the magnets Fe and FeSn, at 1.7 and 2.6 times the measured."}, "notes": ["BoltzTraP2 interpolated the bands from 6181 irreducible k-points. The sums over the Fermi surface are at 300 K, without spin–orbit coupling. The plasma frequency is Drude's, unscreened. All electrons are taken to have one mean free path λ, which isn't calculated. Correlations that make electrons heavier are left out."], "structure": {"cell": {"a": 6.373, "c": 15.675}, "sites": [["Sc", "3a", 0, 0, 0], ["Hf", "9e", 0.5, 0, 0], ["Zr", "9d", 0.5, 0, 0.5], ["N", "6c", 0, 0, 0.2521], ["N", "18h", 0.1623, 0.8377, 0.0793]], "relaxed_in": "r²SCAN", "starting_structure": "a calculated one from the Alexandria database"}, "values": {"plasma_frequency_eV": 5.32, "rms_fermi_velocity_1e5_m_per_s": 9.46, "resistivity_times_mean_free_path_1e-16_ohm_m2": 17.0, "lowest_plasma_frequency_eV": 5.28, "highest_plasma_frequency_eV": 5.35, "resistivity_times_mean_free_path_along_best_axis_1e-16_ohm_m2": 16.9, "resistivity_times_mean_free_path_along_worst_axis_1e-16_ohm_m2": 17.2}, "ground_state": {"method": "r²SCAN", "program": "dft", "energy_above_hull_meV_per_atom": 41, "magnetic_order": "none"}, "notes_on_the_results": {"notes": ["The plasma frequency is 5.35 eV in the ab plane and 5.28 along c, with a root mean square of 5.32. On their own k-mesh, these sums have 0.15 states per eV and atom at the Fermi level.", "The resistivity times λ is 16.9 × 10⁻¹⁶ Ω m² in the ab plane and 17.2 along c, with a harmonic mean of 17.0."]}, "run_times": {"this_property": ["r²SCAN single point with band energies (15 atoms, 6×6×6 k-mesh, bands at 49 k-points): 20 s on 4 vCPUs (AMD EPYC).", "r²SCAN single point with band energies, 14 runs (15 atoms, 6×6×6 k-mesh): from 16 s (bands at 146 k-points) to 43 s (bands at 1,545 k-points) on 16 vCPUs (AMD EPYC), summing to 6.9 min.", "BoltzTraP2, band interpolation and Boltzmann transport, 5 runs (15 atoms, 3 bands): from 7 s (49 irreducible k-points) to 38 s (2,255 irreducible k-points) on 4 vCPUs (AMD EPYC), summing to 68 s.", "BoltzTraP2, band interpolation and Boltzmann transport (15 atoms, 3 bands, 6,181 irreducible k-points): 2.3 min on 32 vCPUs (Intel Xeon).", "Together these used 3.2 vCPU-hours."]}}